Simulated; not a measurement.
{"formula": "Zr4TaIn3", "space_group": "I4/mmm", "property": "electric field gradients and quadrupole couplings", "method": {"name": "r²SCAN", "program": "dft", "known_error": "In our tests on 74 crystals, 83 quadrupole couplings of various elements lay typically 10% from the measured ones, and within 25% four times in five, though small ones can be far off."}, "notes": ["The gradients are for atoms at rest. Vzz is the tensor's principal value of largest size. A coupling is the size of eQVzz/h, for the isotope's tabulated quadrupole moment Q (Stone, IAEA, INDC(NDS)-0833, 2021). A site's number counts its element's sites in the structure's order.", "Spin–orbit coupling is left out, which can move the gradients at and beside Ta and In. In our tests it moved some heavy elements' by next to nothing, and Bi's in Bi₂Se₃ by over half."], "caution": "Some of these results are doubtful; see the notes after them.", "structure": {"cell": {"a": 4.833, "c": 14.754}, "sites": [["Zr", "8g", 0, 0.5, 0.1201], ["Ta", "2a", 0, 0, 0], ["In", "2b", 0, 0, 0.5], ["In", "4e", 0, 0, 0.2443]], "relaxed_in": "r²SCAN", "starting_structure": "a calculated one from the Alexandria database"}, "values": {"sites": {"Zr": {"Vzz_1e21_V_per_m2": -5.83, "asymmetry": 0.26, "isotope": "91Zr", "quadrupole_coupling_size_MHz": 24.8, "highest_NQR_line_MHz": 7.34}, "Ta": {"Vzz_1e21_V_per_m2": 11.2, "asymmetry": 0.0, "isotope": "181Ta", "quadrupole_coupling_size_MHz": 862, "highest_NQR_line_MHz": 185}, "In1": {"Vzz_1e21_V_per_m2": 2.38, "asymmetry": 0.0, "Vzz_axis": "along c", "isotope": "115In", "quadrupole_coupling_size_MHz": 44.4, "highest_NQR_line_MHz": 7.4}, "In2": {"Vzz_1e21_V_per_m2": -4.8, "asymmetry": 0.0, "Vzz_axis": "along c", "isotope": "115In", "quadrupole_coupling_size_MHz": 89.7, "highest_NQR_line_MHz": 14.9}}}, "ground_state": {"method": "r²SCAN", "program": "dft", "energy_above_hull_meV_per_atom": 59, "magnetic_order": "none"}, "notes_on_the_results": {"notes": ["By Löwdin's projections, In1's p orbital along the axis of Vzz holds 0.82 electrons, and the two across it 0.89 each on average; In2's p orbital along the axis of Vzz holds 0.88 electrons, and the two across it 0.79 each on average. These counts move charge from anions to cations, so they compare only between sites with like neighbours, and to about 0.03 electron. In our tests an imbalance of under 0.2 electron followed the gradient poorly.", "At Zr and Ta, a coarser mesh of k-points may change the gradient by up to a quarter, or by 0.04 × 10²¹ V/m² where it is small."]}, "run_times": {"this_property": ["r²SCAN single point with electric field gradients (8 atoms, 2,304 k-points): 11 s on 16 vCPUs (AMD EPYC).", "r²SCAN single point with electric field gradients (8 atoms, 1,125 k-points): 20 s on 4 vCPUs (AMD EPYC).", "r²SCAN single point (8 atoms, 512 k-points): 16 s on 4 vCPUs (AMD EPYC).", "Together these used 5.3 vCPU-minutes."]}}